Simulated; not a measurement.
{"material": "amorphous Sb₃₅Ge₇Se₅₈", "nominal_atomic_percent": {"Ge": 7.0, "Sb": 35.0, "Se": 58.0}, "how_its_cells_were_made": "A learned potential (a NEP) cooled 6 melts of about 100 atoms (starting temperature 1200 K) at 0.7 K/ps, under 0.3 GPa, and another, PET-MAD, annealed them. VASP, in r²SCAN+rVV10 without spin, then relaxed each glass's atoms and volume at 0 K. The melts were cooled under a load, which was chosen to bring six trial glasses near their measured densities. So fast a quench leaves more disorder than a real glass has, and the composition may really crystallise or unmix.", "cells": 6, "density": {"method": "The volume that VASP's r²SCAN+rVV10 gave after the learned potential's quench.", "known_error": "It was about 4% under the measured density in 32 chalcogenide glasses and films.", "g_per_cm3": 5.04}, "thermal_conductivity": {"method": "Calculated by the harmonic theory of Allen and Feldman, in r²SCAN+rVV10 without spin, by our plane-wave PAW DFT code. That relaxed each cell's atoms again at its volume, to 0.003 eV/Å, and found its force constants by perturbation theory, at 300 eV and Γ. They were interpolated to 4×4×4 wavevectors, with the long-ranged forces of the Born charges. A mode's diffusivity sums its couplings to the others by the heat flux, and we gave that sum's delta function a Gaussian's standard deviation of 0.33 to 0.37 meV, which is four spacings of the lower half of the modes. The modes have Bose–Einstein statistics, and the structure is frozen at every temperature. Anharmonicity, the long free paths of sound waves, any electrons' heat and a film's interfaces are left out.", "known_error": "It usually reads low, and it failed its check on changes. For about 35 chalcogenide glasses and films at room temperature, it gave a median of about 0.75 of the measured value, and 0.6 to 1.15 for eight in ten. Most bulk selenides read about 0.7, as did Ge₂Sb₂Te₅, the best-measured film, while one laboratory's films and two Te-rich glasses mostly read high. It followed the changes among bulk Ge–Ga–Se glasses, but among like tellurides it did worse than assuming none. Other temperatures are unchecked, and many such glasses soften or crystallise below 600 K.", "numerical_tests": "In tests on about ten chalcogenide cells, another k-point moved the value at 300 K by up to 4%, and the recommended 500 eV by about 1% at most. Leaving out the Born charges' forces lowered it by 2 to 6%. VASP's force constants, with our own sum, gave 7% more in one cell. Twice the atoms moved GeSe₂'s by −1 ± 3%.", "cautions": ["Some of these results are doubtful; see the notes after them."], "at_300_k_w_per_m_k": 0.163, "its_standard_error_over_the_cells": 0.004, "by_cell_at_300_k_w_per_m_k": {"1": 0.167, "2": 0.179, "3": 0.152, "4": 0.155, "5": 0.161, "6": 0.163}, "thermal_diffusivity_at_300_k_mm2_per_s": 0.126, "by_temperature_w_per_m_k": {"100 K": 0.146, "150 K": 0.156, "200 K": 0.16, "250 K": 0.162, "300 K": 0.163, "400 K": 0.164, "500 K": 0.164, "600 K": 0.165}, "notes_on_the_results": {"cautions": ["In cell 4, some interpolated modes away from Γ are imaginary, and are left out."]}}, "minimum_thermal_conductivity": {"method": "Cahill and Pohl's formula, for comparison, with the speeds of sound from Voigt's averages of VASP's r²SCAN+rVV10 elastic constants. For those a learned potential proposed how the ions follow a strain.", "known_error": "It reads high. For about 35 chalcogenides, the value at 300 K was a median 1.3 times the measured one, and 1.1 to 2.1 for eight in ten. Such cells' Young's moduli average about 14% under the measured ones, so the speeds are probably a little low.", "longitudinal_and_transverse_speeds_km_per_s": [2.24, 1.17], "at_300_k_w_per_m_k": 0.26, "at_high_temperature_w_per_m_k": 0.26}, "thermodynamics": {"method": "Our harmonic sums over the same r²SCAN+rVV10 modes of our DFT code, at constant volume.", "known_error": "They weren't checked against measurements. They leave out anharmonicity, expansion, the glass transition and the configurational entropy.", "heat_capacity_j_per_g_k": {"100 K": 0.201, "150 K": 0.232, "200 K": 0.246, "250 K": 0.253, "300 K": 0.257, "400 K": 0.261, "500 K": 0.263, "600 K": 0.264}, "vibrational_entropy_at_300_k_j_per_k_and_mole_of_atoms": 44.5, "zero_point_energy_mev_per_atom": 22.7}, "vibrations": {"method": "Our sums over the same harmonic r²SCAN+rVV10 modes and Allen–Feldman diffusivities of our DFT code, with the cells pooled. A participation ratio is 1 where all atoms share a mode's energy equally.", "known_error": "They weren't checked against measurements. In four cells of various glasses, VASP's wavenumbers agreed within about 5 cm⁻¹ (root mean square). So small a cell describes the lowest band poorly, and overstates a localised mode's participation ratio.", "columns": ["per cent of the modes", "their mean diffusivity in mm²/s", "per cent of the conductivity at 300 K", "their mean participation ratio at Γ", "per cent of the infrared intensity at Γ, by the Born charges of every cell"], "by_wavenumber_per_cm": {"0 to 20": [3.1, 0.468, 11.9, 0.38, 0.7], "20 to 40": [9.7, 0.282, 22.5, 0.49, 2.3], "40 to 60": [12.5, 0.195, 20.1, 0.47, 4.3], "60 to 80": [12.0, 0.144, 14.1, 0.46, 6.5], "80 to 100": [11.1, 0.114, 10.3, 0.4, 8.7], "100 to 120": [7.8, 0.08, 5.0, 0.29, 8.3], "120 to 140": [4.3, 0.06, 2.1, 0.16, 7.1], "140 to 160": [4.3, 0.051, 1.7, 0.12, 11.1], "160 to 180": [6.8, 0.061, 3.2, 0.2, 17.0], "180 to 200": [9.4, 0.063, 4.6, 0.26, 14.0], "200 to 220": [9.7, 0.05, 3.7, 0.23, 8.0], "220 to 240": [4.1, 0.022, 0.7, 0.12, 3.3], "240 to 260": [1.5, 0.006, 0.1, 0.04, 2.2], "260 to 280": [1.6, 0.007, 0.1, 0.04, 2.9], "280 to 300": [1.6, 0.005, 0.1, 0.03, 2.5], "300 to 320": [0.5, 0.003, 0.0, 0.03, 1.0]}}, "dielectric_response": {"method": "Perturbation theory in r²SCAN+rVV10 by our DFT code, on one shifted k-point, with the ions' part from the harmonic modes at Γ. One soft mode can dominate that part in a cell, so these are medians over every cell.", "known_error": "These weren't checked against measurements, and defect levels in a quenched cell's gap can inflate them. In 99 chalcogenide cells the electronic constant was a median 6% above that of a method in VASP, and the static one 9%. In cells 2, 3, 4, 5 and 6, the program warned that the k-points may be too few for this response.", "electronic_dielectric_constant": 10.3, "static_dielectric_constant": 27.3, "mean_born_charges_e": {"Ge": 2.45, "Sb": 2.79, "Se": -1.98}}, "run_times": ["r²SCAN+rVV10 relaxation, perturbation theory with a field and Allen–Feldman sums in our DFT code, 6 runs (98 to 102 atoms): 994 to 1,146 s each on 16 vCPUs (AMD EPYC)."]}